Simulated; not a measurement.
{"formula": "CuMnV4O12", "space_group": "C2", "property": "band gap and magnetic moments under pressure", "method": {"name": "r²SCAN+U (U = 1.7 eV on Mn and 1 eV on V), from cells of slightly less and more volume with the shape and atoms relaxed, at 0 K", "program": "dft", "known_error": "In our tests of r²SCAN on nine mostly stiff crystals without moments, the gap's dE/d ln V was on average 1.0 eV from the measured one and its dE/dP 7 meV per GPa, though a soft crystal's error per GPa can be many times that, and those tests say nothing of a magnet's slopes."}, "notes": ["The remaining notes are on the crystal's structure and ground state.", "r²SCAN binds monovalent Cu in oxides too weakly against divalent Cu and the metal, by about 0.1 eV for each Cu atom in our test against measurement. So it makes Cu₂O unstable against CuO and Cu, though the real one is stable.", "r²SCAN+U can choose the wrong magnetic order, or give one to a crystal that really has none."], "caution": "Some of these results are doubtful; see the notes after them.", "values": {"gap_slope_with_pressure_meV_per_GPa": -9.3, "gap_slope_with_log_volume_eV": 0.58, "least_direct_gap_slope_with_log_volume_eV": 1.66, "log_moment_slope_with_log_volume": -0.05, "hydrostatic_bulk_modulus_GPa": 62.3}, "structure": {"cell": {"a": 9.857, "b": 8.876, "c": 5.859, "beta": 109.14}, "sites": [["Cu", "2a", 0, 0.0024, 0], ["Mn", "2b", 0, 0.1705, 0.5], ["V", "4c", 0.1993, 0.4996, 0.4862], ["V", "4c", 0.2018, 0.6797, 0.9875], ["O", "4c", 0.1159, 0.1645, 0.9075], ["O", "4c", 0.1223, 0.0047, 0.4105], ["O", "4c", 0.1385, 0.581, 0.1923], ["O", "4c", 0.1376, 0.5987, 0.698], ["O", "4c", 0.1474, 0.3224, 0.4704], ["O", "4c", 0.1449, 0.8562, 0.9776]], "relaxed_in": "r²SCAN+U (U = 1.7 eV on Mn and 1 eV on V)", "starting_structure": "a calculated one from the Alexandria database"}, "ground_state": {"method": "r²SCAN+U", "program": "dft", "energy_above_hull_meV_per_atom": 14, "band_gap_eV": 0.24, "magnetic_order": "ferrimagnetic"}, "notes_on_the_results": {"notes": ["With 1% less and more volume (steps of 0.01 in ln V), and the shape and atoms relaxed, in the same magnetic order, the pressure changes by +0.64 and −0.61 GPa, which is a bulk modulus of 62.3 GPa. Each 1% of volume changes a by 0.24%, b by 0.43% and c by 0.25%, and the angles too.", "The r²SCAN+U gap changes by −6 meV when squeezed and by +6 meV when stretched, so dE/d ln V is 0.58 eV and dE/dP is −9.3 meV per GPa.", "The least direct gap changes by −16 meV when squeezed and by +17 meV when stretched, so its dE/d ln V is 1.66 eV and its dE/dP is −26.7 meV per GPa.", "The integral of the spin density's size, which is 0.35 μB per atom, changes by +0.04% when squeezed and by −0.05% when stretched, so d ln m/d ln V is −0.05. The net moment doesn't change.", "A slope of under 1 eV in the volume is within the method's error, so even its sign is unsure.", "The remaining notes are on the crystal's structure and ground state.", "The crystal has moments on Cu, which has no U, and in our tests on such compounds so narrow a gap in r²SCAN+U was typically a seventh of HSE06's."]}, "run_times": {"this_property": ["r²SCAN+U relaxation in a fixed cell, 7 runs (18 atoms, 168 k-points, spin-polarised): from 33 s (1 step) to 2.1 min (5 steps) on 16 vCPUs (AMD EPYC), summing to 9.7 min.", "r²SCAN+U single point with band energies, 3 runs (18 atoms, 168 k-points, spin-polarised): from 48 s (bands at 170 k-points) to 65 s (bands at 175 k-points) on 16 vCPUs (AMD EPYC), summing to 2.7 min.", "Together these used 3.3 vCPU-hours."]}}